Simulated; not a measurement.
{"formula": "Mg2NiCr3S8", "space_group": "R-3m", "property": "relaxed structure and formation energy", "method": {"name": "r²SCAN", "program": "dft", "known_error": "On magnetic metals in our tests, it missed measured formation enthalpies by 0.08 eV per atom and volumes by 2% on average. Its competing phases and elements may have used one too. Put on one zero, their energies agreed within 0.13 meV per atom in nine of ten, but about one magnetic run in fifty ended in another state."}, "notes": ["A learned potential took the relaxation's first steps, and DFT finished it. No distortion of lower symmetry was looked for, except any that an order of spins or orbitals brings, so the crystal may be unstable against one.", "The hull is built from a list of measured and predicted phases of these elements, in the same method. Most of those were relaxed by a learned potential and then loosely by DFT, which in a few left the potential's cell as it was.", "In our tests the cohesive energies of 22 transition metals missed by 0.4 eV per atom on average, and a compound carries its elements' errors in proportion.", "The states at the Fermi level are averaged over about 0.1 eV.", "A label such as S1 counts that element's sites, in the structure's order.", "Our list of phases has no other structure of this formula, so none was compared.", "The relaxed crystal is itself among the listed phases, one from the Materials Project.", "Without a U, r²SCAN can turn an insulating sulfide or selenide with moments into a metal, as r²SCAN did GaV₄S₈ in our tests, though most such metals had no gap in HSE06 either.", "r²SCAN can give a metal moments that are too large, or that the real one lacks, and can choose the wrong order."], "values": {"formation_energy_eV_per_atom": -1.088, "energy_above_hull_meV_per_atom": 51, "cohesive_energy_eV_per_atom": 4.1, "band_gap_eV": 0.0, "states_at_fermi_level_per_eV_per_atom": 0.15, "unenhanced_sommerfeld_coefficient_mJ_per_K2_per_mol_of_atoms": 0.36, "density_g_per_cm3": 3.34, "volume_Å3_per_atom": 18.47, "magnetic_order": "ferrimagnetic", "kind_of_order_is_decided_in_this_method": true, "net_moment_μB_per_formula_unit": 8.0, "dimensions_of_bonding": 3, "is_polar": false, "nearest_neighbours_Å": {"Ni–S": 2.37, "Cr–S": 2.41, "Mg–S": 2.41}, "neighbours": {"Mg": "4 S (1 at 2.41 and 3 at 2.43 Å) [MgS₄ tetrahedron]", "Ni": "6 S at 2.37 Å [NiS₆ octahedron, angles 84 to 96°]", "Cr": "6 S at 2.41 Å [CrS₆ octahedron, angles 82 to 98°]", "S1": "1 Mg at 2.41 Å and 3 Cr at 2.41 Å", "S2": "1 Ni at 2.37 Å, 2 Cr at 2.41 Å and 1 Mg at 2.43 Å"}, "shortest_distances_of_other_pairs_Å": {"Ni–Cr": 3.57, "Cr–Cr": 3.58}, "lowest_mixture_of_other_formulas": [{"formula": "MgCr2S4", "space_group": "Fd-3m", "share_of_atoms": 0.75, "formation_energy_eV_per_atom": -1.248, "structure_is_from": "the Materials Project"}, {"formula": "Ni3S4", "space_group": "Fd-3m", "share_of_atoms": 0.125, "formation_energy_eV_per_atom": -0.484, "structure_is_from": "the Materials Project"}, {"formula": "MgS", "space_group": "Fm-3m", "share_of_atoms": 0.071, "formation_energy_eV_per_atom": -1.677, "structure_is_from": "the Materials Project"}, {"formula": "NiS2", "space_group": "Pa-3", "share_of_atoms": 0.054, "formation_energy_eV_per_atom": -0.429, "structure_is_from": "the Materials Project"}], "energy_above_that_mixture_meV_per_atom": 51}, "structure": {"cell": {"a": 7.156, "c": 17.491}, "sites": [["Mg", "6c", 0, 0, 0.3753], ["Ni", "3a", 0, 0, 0], ["Cr", "9d", 0.5, 0, 0.5], ["S", "6c", 0, 0, 0.2378], ["S", "18h", 0.1476, 0.8524, 0.0861]], "relaxed_in": "r²SCAN", "before_relaxation": {"source": "a calculated one from the Materials Project", "space_group": "R-3m", "cell": {"a": 7.173, "c": 17.566}, "sites": [["Mg", "6c", 0, 0, 0.3754], ["Ni", "3a", 0, 0, 0], ["Cr", "9d", 0.5, 0, 0.5], ["S", "6c", 0, 0, 0.2372], ["S", "18h", 0.1463, 0.8537, 0.0867]]}}, "notes_on_the_results": {"notes": ["Through its 4 S, Mg shares corners with 3 Ni and 9 Cr. Through its 6 S, Ni shares edges with 6 Cr, and corners with 6 Mg. Through its 6 S, Cr shares edges with 2 Ni and 4 Cr, and corners with 6 Mg.", "The formation energy is relative to hcp Mg, ferromagnetic fcc Ni, antiferromagnetic bcc Cr and orthorhombic S₈.", "It has no gap, as the valence and conduction bands overlap, by at least 0.28 eV."]}, "run_times": {"relaxation_and_ground_state": ["The learned potential PET-OMat, first guess at the structure, which DFT may not use (14 atoms): 11 s on 4 vCPUs (AMD EPYC).", "r²SCAN single point, 2 runs (14 atoms): 14 s (6×6×6 k-mesh, light settings) and 19 s (50 k-points, spin-polarised) on 4 vCPUs (AMD EPYC).", "r²SCAN single point, 13 runs (spin-polarised): from 9 s (14 atoms, 6×6×6 k-mesh, light settings) to 45 s (28 atoms, 242 k-points) on 16 vCPUs (AMD EPYC), summing to 4.9 min.", "r²SCAN relaxation, 3 runs (spin-polarised): from 15 s (14 atoms, 196 k-points, 4 steps) to 44 s (28 atoms, 108 k-points, 5 steps) on 16 vCPUs (AMD EPYC), summing to 77 s.", "r²SCAN single point with band energies, 5 runs (14 atoms, 484 k-points, spin-polarised): from 21 s (bands at 101 k-points) to 47 s (bands at 289 k-points) on 16 vCPUs (AMD EPYC), summing to 2.3 min.", "Together these used 2.3 vCPU-hours."]}}